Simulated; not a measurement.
{"formula": "ZrCr2", "space_group": "I4_122", "property": "the elastic constants, and the bulk, shear and Young's moduli", "method": {"name": "small strains, starting from the crystal as relaxed in r²SCAN+rVV10", "program": "our DFT code", "run_in": "r²SCAN+rVV10", "as_run": ["Our DFT code strained the relaxed crystal, in r²SCAN+rVV10."], "by_quantity": ["elastic constant C₁₁, elastic constant C₁₂, elastic constant C₁₃, elastic constant C₃₃, elastic constant C₄₄, elastic constant C₆₆: r²SCAN+rVV10; in the listed cell's axes, as a mean over any domains of the calculated I4_1/amd structure"], "in_general": "The cell is strained slightly along each independent direction, its atoms are relaxed, and the elastic constants are read from the stresses, in the ground state's own method and magnetic order. The moduli are Hill's means for a dense polycrystal at 0 K. They say how a perfect crystal gives at first, and nothing of when it yields or breaks. Our DFT code, VASP or ABINIT gives the forces and stresses, and our own scripts fit the constants to them. Outside our DFT code they also relax the atoms, and they correct VASP's stress for its cutoff."}, "notes": ["Our DFT code strained the relaxed crystal, in r²SCAN+rVV10."], "values": {"bulk_modulus_in_GPa": 73, "shear_modulus_in_GPa": 59, "Young's_modulus_in_GPa": 139}, "structure": {"cell": {"a": 5.08, "c": 7.562}, "sites": [["Zr", "4a", 0, 0, 0], ["Cr", "8f", 0.4936, 0.25, 0.125]], "relaxed_in": "r²SCAN+rVV10", "starting_structure": "a measured one from the Crystallography Open Database"}, "notes_on_the_results": {"notes": ["Elastic constants in GPa (atoms relaxed under strains of about 2%, x along a and y in the plane of a and b): C₁₁ = 150, C₁₂ = 50.3, C₁₃ = 25.1, C₃₃ = 159, C₄₄ = 64.9, C₆₆ = 48.1.", "A polycrystal, by Hill's mean: bulk modulus 73.4 GPa, shear modulus 58.9 GPa, Young's modulus 139 GPa, Poisson's ratio 0.18."]}, "run_times": {"this_calculation": ["Our DFT code, r²SCAN+rVV10 relaxation in a fixed cell for the elastic constants, 5 runs (12 atoms, 1,521 k-points, spin-polarised): from 3.4 min (2 steps) to 13 min (4 steps) on 16 vCPUs, summing to 48 min."]}}